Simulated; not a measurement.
{"material": "monolayer MoSi₂N₄ on Mg(0001)", "family": "contacts to monolayer semiconductors", "design": {"channel": "MoSi2N4", "contact": "Mg", "face": null}, "system": "monolayer MoSi₂N₄ on Mg(0001)", "channel": "MoSi₂N₄", "contact": "Mg", "contact_structure": "hcp", "contact_face": "(0001)", "method": "One unstrained sheet on a slab of the contact, relaxed in r²SCAN+rVV10 by our DFT code, with 0.1 eV of Gaussian smearing, from a structure that the learned potential PET-MAD had chosen and relaxed. The free sheet's HSE06 band edges, with spin–orbit shifts from r²SCAN in VASP, are placed by the electrostatic potential at the sheet's innermost atoms. The values are the cells' weighted mean.", "check_against_measurements": {"summary": "Against published spectra of 18 monolayers on clean conductors (such as those of Bruix et al.), hole barriers were 0.20 eV off (root mean square, and 0.64 at worst), and the change from one channel to another 0.13 eV off, while three monolayer transistors' electron barriers (Xing et al. and Liu et al.) were 0.16 to 0.63 eV under the calculated ones. The change from one contact to another is much less sure: in those spectra it was 0.23 eV off, no better than predicting no change (0.20), and in devices, mostly of thicker flakes that were calculated as one sheet, it was 0.34 eV off against 0.42, a gain that rests on one laboratory's series, with only 5 of 14 large calculated changes measured at half their size or more. One more measured contact gave no result, as its relaxation didn't settle. A later comparison, with one spectrum each of MoSSe, WSSe, PtTe₂, phosphorene, arsenene and PbI₂ (such as that of Sakano et al.), was worse: their hole barriers were 0.38 eV off (0.73 for phosphorene), and a change of channel 0.41 eV, against 0.73 for predicting none. Beyond those, only the dichalcogenides of Mo and W, PtSe₂, InSe and GaSe were compared. The other properties, the metallic compounds and most of the other contacts weren't.", "properties": {"electron barrier": {"bar": "missed, with an error of 0.23 eV in a change of contact in spectra, against 0.20 for predicting no change, though it met the bar in devices and, over all the spectra, for a change of channel", "least_change_taken_as_resolved": "0.45 eV"}, "hole barrier": {"bar": "missed, with an error of 0.23 eV in a change of contact in spectra, against 0.20 for predicting no change, though it met the bar in devices and, over all the spectra, for a change of channel", "least_change_taken_as_resolved": "0.45 eV"}}, "failed": {"a barrier's change between two contacts, against spectra": "an error in a change of 0.23 eV, against a bar of 0.40 and 0.20 for predicting no change, though it beat that against devices"}}, "limits": "This is an ideal, clean and static contact to an undoped sheet, unlike a metal that is evaporated straight onto one. The free sheet's edges are moved rigidly, which leaves out the contact's screening of the gap and the mixing of their states. Barriers read from transistors can be far lower. Only pure Fe, Co and Ni have spin, and no charge density wave is looked for, though a contact's free top layer can relax into one. The sheet can shift one thin slab's work function by up to about 0.3 eV.", "definitions": "The electron barrier is the sheet's conduction edge less the Fermi level, and the hole barrier the Fermi level less its valence edge. The spacing is between the two facing planes of atoms. The work of separation parts the two without letting either relax.", "free_sheet": {"structure": "MoSi₂N₄ type (α₁)", "lattice_A": [2.889, 2.889], "ionisation_energy_eV": 5.873, "electron_affinity_eV": 3.496}, "values": {"electron_barrier_eV": 0.155, "hole_barrier_eV": 2.222, "work_function_of_slab_underside_eV": 3.889, "vacuum_level_change_on_adding_sheet_eV": -0.243, "rigid_work_of_separation_J_per_m2": 0.212, "spacing_between_outer_planes_A": 3.841}, "cells": [{"contact_thickness": "4 planes", "contact_strains": [0.0323, 0.0323], "area_A2": 65.07, "weight": 0.5, "values": {"electron_barrier_eV": 0.158, "hole_barrier_eV": 2.219, "work_function_of_slab_underside_eV": 3.902, "vacuum_level_change_on_adding_sheet_eV": -0.252, "rigid_work_of_separation_J_per_m2": 0.209, "spacing_between_outer_planes_A": 3.837}, "largest_force_eV_per_A": 0.009, "structure_from_learned_potential": {"cell_A": [[8.668, 0.0, 0.0], [-4.334, 7.507, 0.0], [0.0, 0.0, 31.614]], "symbols": ["Mo", "N", "Si", "N", "N", "Si", "N", "Mo", "N", "Si", "N", "N", "Si", "N", "Mo", "N", "Si", "N", "N", "Si", "N", "Mo", "N", "Si", "N", "N", "Si", "N", "Mo", "N", "Si", "N", "N", "Si", "N", "Mo", "N", "Si", "N", "N", "Si", "N", "Mo", "N", "Si", "N", "N", "Si", "N", "Mo", "N", "Si", "N", "N", "Si", "N", "Mo", "N", "Si", "N", "N", "Si", "N", "Mg", "Mg", "Mg", "Mg", "Mg", "Mg", "Mg", "Mg", "Mg", "Mg", "Mg", "Mg", "Mg", "Mg", "Mg", "Mg", "Mg", "Mg", "Mg", "Mg", "Mg", "Mg", "Mg", "Mg", "Mg", "Mg", "Mg", "Mg"], "positions_A": [[4.511, 2.026, 21.119], [4.51, 3.696, 22.374], [4.508, 3.695, 24.11], [5.954, 2.861, 24.613], [4.518, 3.692, 19.847], [4.518, 3.689, 18.142], [5.961, 2.847, 17.58], [3.067, 4.53, 21.114], [3.064, 6.198, 22.373], [3.063, 6.197, 24.11], [4.508, 5.363, 24.614], [3.064, 6.198, 19.845], [3.068, 6.198, 18.137], [4.508, 5.356, 17.601], [1.619, 7.029, 21.114], [1.62, 8.699, 22.374], [1.619, 8.699, 24.11], [3.064, 7.866, 24.614], [1.622, 8.7, 19.848], [1.625, 8.692, 18.145], [3.076, 7.866, 17.6], [7.399, 2.028, 21.114], [7.398, 3.696, 22.371], [7.397, 3.695, 24.108], [8.842, 2.862, 24.612], [7.4, 3.696, 19.832], [7.403, 3.694, 18.123], [8.858, 2.87, 17.571], [5.956, 4.528, 21.114], [5.952, 6.198, 22.374], [5.952, 6.197, 24.11], [7.397, 5.363, 24.612], [5.954, 6.196, 19.846], [5.949, 6.199, 18.142], [7.388, 5.364, 17.572], [4.509, 7.033, 21.113], [4.508, 8.701, 22.373], [4.508, 8.7, 24.11], [5.952, 7.866, 24.614], [4.509, 8.71, 19.845], [4.517, 8.707, 18.139], [5.958, 7.869, 17.612], [10.288, 2.03, 21.117], [10.287, 3.698, 22.373], [10.287, 3.695, 24.109], [11.732, 2.862, 24.614], [10.286, 3.7, 19.845], [10.298, 3.704, 18.14], [11.74, 2.862, 17.613], [8.842, 4.529, 21.113], [8.841, 6.197, 22.373], [8.842, 6.197, 24.11], [10.287, 5.364, 24.613], [8.835, 6.193, 19.844], [8.837, 6.198, 18.139], [10.286, 5.375, 17.592], [7.397, 7.031, 21.118], [7.397, 8.7, 22.376], [7.397, 8.699, 24.112], [8.842, 7.865, 24.614], [7.398, 8.702, 19.857], [7.401, 8.702, 18.154], [8.842, 7.866, 17.613], [-0.023, -0.015, 14.64], [3.096, 1.076, 14.606], [0.571, 3.157, 14.719], [-1.782, 5.381, 14.725], [6.156, 2.214, 14.691], [3.709, 4.309, 14.624], [1.276, 6.41, 14.654], [-0.619, 1.787, 12.13], [2.476, 2.86, 12.13], [0.0, 5.004, 12.13], [-2.476, 7.149, 12.13], [5.572, 3.932, 12.13], [3.096, 6.077, 12.13], [4.953, 0.715, 12.13], [0.0, 0.0, 9.567], [3.096, 1.072, 9.567], [0.619, 3.217, 9.567], [-1.857, 5.362, 9.567], [6.191, 2.145, 9.567], [3.715, 4.29, 9.567], [1.238, 6.434, 9.567], [-0.619, 1.787, 7.0], [2.476, 2.86, 7.0], [0.0, 5.004, 7.0], [-2.476, 7.149, 7.0], [5.572, 3.932, 7.0], [3.096, 6.077, 7.0], [4.953, 0.715, 7.0]]}, "structure_after_dft": {"cell_A": [[8.668, 0.0, 0.0], [-4.334, 7.507, 0.0], [0.0, 0.0, 31.614]], "symbols": ["Mo", "N", "Si", "N", "N", "Si", "N", "Mo", "N", "Si", "N", "N", "Si", "N", "Mo", "N", "Si", "N", "N", "Si", "N", "Mo", "N", "Si", "N", "N", "Si", "N", "Mo", "N", "Si", "N", "N", "Si", "N", "Mo", "N", "Si", "N", "N", "Si", "N", "Mo", "N", "Si", "N", "N", "Si", "N", "Mo", "N", "Si", "N", "N", "Si", "N", "Mo", "N", "Si", "N", "N", "Si", "N", "Mg", "Mg", "Mg", "Mg", "Mg", "Mg", "Mg", "Mg", "Mg", "Mg", "Mg", "Mg", "Mg", "Mg", "Mg", "Mg", "Mg", "Mg", "Mg", "Mg", "Mg", "Mg", "Mg", "Mg", "Mg", "Mg", "Mg", "Mg"], "positions_A": [[4.52, 2.037, 21.376], [4.52, 3.706, 22.62], [4.52, 3.705, 24.355], [5.964, 2.871, 24.851], [4.52, 3.705, 20.131], [4.52, 3.705, 18.398], [5.965, 2.87, 17.9], [3.075, 4.54, 21.375], [3.075, 6.208, 22.62], [3.075, 6.208, 24.355], [4.52, 5.374, 24.851], [3.075, 6.208, 20.13], [3.075, 6.208, 18.397], [4.519, 5.373, 17.901], [1.63, 7.042, 21.375], [1.631, 8.71, 22.62], [1.63, 8.71, 24.355], [3.075, 7.876, 24.851], [1.63, 8.71, 20.131], [1.63, 8.709, 18.398], [3.076, 7.876, 17.901], [7.409, 2.037, 21.375], [7.409, 3.705, 22.62], [7.409, 3.705, 24.354], [8.853, 2.871, 24.851], [7.409, 3.706, 20.13], [7.409, 3.706, 18.396], [8.855, 2.873, 17.898], [5.964, 4.54, 21.375], [5.964, 6.207, 22.62], [5.964, 6.208, 24.355], [7.409, 5.374, 24.851], [5.964, 6.208, 20.13], [5.963, 6.208, 18.397], [7.407, 5.374, 17.898], [4.519, 7.042, 21.375], [4.519, 8.71, 22.62], [4.52, 8.71, 24.355], [5.964, 7.876, 24.851], [4.52, 8.711, 20.13], [4.52, 8.711, 18.397], [5.964, 7.877, 17.902], [10.298, 2.038, 21.376], [10.298, 3.706, 22.62], [10.298, 3.706, 24.355], [11.743, 2.871, 24.851], [10.298, 3.706, 20.13], [10.299, 3.707, 18.397], [11.743, 2.872, 17.902], [8.853, 4.54, 21.375], [8.853, 6.207, 22.62], [8.853, 6.208, 24.355], [10.298, 5.374, 24.851], [8.853, 6.207, 20.13], [8.852, 6.208, 18.397], [10.297, 5.375, 17.9], [7.409, 7.042, 21.376], [7.409, 8.71, 22.62], [7.409, 8.71, 24.355], [8.854, 7.876, 24.851], [7.409, 8.71, 20.132], [7.409, 8.71, 18.399], [8.853, 7.876, 17.902], [-0.002, -0.001, 14.061], [3.096, 1.071, 14.056], [0.615, 3.212, 14.071], [-1.851, 5.362, 14.07], [6.189, 2.151, 14.066], [3.715, 4.291, 14.061], [1.242, 6.431, 14.063], [-0.619, 1.787, 11.494], [2.476, 2.86, 11.494], [0.0, 5.004, 11.494], [-2.476, 7.149, 11.494], [5.572, 3.932, 11.494], [3.096, 6.077, 11.494], [4.953, 0.715, 11.494], [0.0, 0.0, 8.95], [3.096, 1.072, 8.95], [0.619, 3.217, 8.95], [-1.857, 5.362, 8.95], [6.191, 2.145, 8.95], [3.715, 4.29, 8.95], [1.238, 6.434, 8.95], [-0.619, 1.787, 6.383], [2.476, 2.86, 6.383], [0.0, 5.004, 6.383], [-2.476, 7.149, 6.383], [5.572, 3.932, 6.383], [3.096, 6.077, 6.383], [4.953, 0.715, 6.383]]}}, {"contact_thickness": "5 planes", "contact_strains": [0.0323, 0.0323], "area_A2": 65.07, "weight": 0.5, "values": {"electron_barrier_eV": 0.152, "hole_barrier_eV": 2.225, "work_function_of_slab_underside_eV": 3.876, "vacuum_level_change_on_adding_sheet_eV": -0.234, "rigid_work_of_separation_J_per_m2": 0.214, "spacing_between_outer_planes_A": 3.846}, "largest_force_eV_per_A": 0.011, "structure_from_learned_potential": {"cell_A": [[8.668, 0.0, 0.0], [-4.334, 7.507, 0.0], [0.0, 0.0, 34.159]], "symbols": ["Mo", "N", "Si", "N", "N", "Si", "N", "Mo", "N", "Si", "N", "N", "Si", "N", "Mo", "N", "Si", "N", "N", "Si", "N", "Mo", "N", "Si", "N", "N", "Si", "N", "Mo", "N", "Si", "N", "N", "Si", "N", "Mo", "N", "Si", "N", "N", "Si", "N", "Mo", "N", "Si", "N", "N", "Si", "N", "Mo", "N", "Si", "N", "N", "Si", "N", "Mo", "N", "Si", "N", "N", "Si", "N", "Mg", "Mg", "Mg", "Mg", "Mg", "Mg", "Mg", "Mg", "Mg", "Mg", "Mg", "Mg", "Mg", "Mg", "Mg", "Mg", "Mg", "Mg", "Mg", "Mg", "Mg", "Mg", "Mg", "Mg", "Mg", "Mg", "Mg", "Mg", "Mg", "Mg", "Mg", "Mg", "Mg", "Mg", "Mg"], "positions_A": [[4.51, 2.025, 23.664], [4.508, 3.695, 24.919], [4.507, 3.694, 26.655], [5.952, 2.86, 27.158], [4.516, 3.691, 22.392], [4.516, 3.688, 20.687], [5.959, 2.846, 20.125], [3.065, 4.528, 23.659], [3.062, 6.197, 24.918], [3.062, 6.196, 26.654], [4.507, 5.362, 27.159], [3.062, 6.196, 22.39], [3.066, 6.197, 20.682], [4.506, 5.355, 20.146], [1.618, 7.028, 23.659], [1.619, 8.698, 24.919], [1.618, 8.697, 26.655], [3.063, 7.864, 27.159], [1.62, 8.699, 22.393], [1.623, 8.69, 20.689], [3.074, 7.865, 20.146], [7.398, 2.027, 23.658], [7.396, 3.694, 24.916], [7.396, 3.694, 26.653], [8.841, 2.861, 27.157], [7.398, 3.695, 22.376], [7.401, 3.692, 20.668], [8.856, 2.869, 20.116], [5.954, 4.527, 23.658], [5.95, 6.196, 24.918], [5.95, 6.196, 26.655], [7.396, 5.362, 27.157], [5.953, 6.195, 22.391], [5.947, 6.198, 20.686], [7.386, 5.363, 20.116], [4.507, 7.031, 23.658], [4.506, 8.7, 24.918], [4.506, 8.698, 26.654], [5.951, 7.864, 27.159], [4.507, 8.71, 22.39], [4.515, 8.705, 20.684], [5.956, 7.868, 20.157], [10.286, 2.028, 23.662], [10.286, 3.697, 24.918], [10.285, 3.694, 26.654], [11.73, 2.861, 27.159], [10.284, 3.699, 22.389], [10.296, 3.702, 20.685], [11.738, 2.861, 20.158], [8.84, 4.527, 23.658], [8.84, 6.196, 24.918], [8.84, 6.196, 26.654], [10.286, 5.363, 27.158], [8.833, 6.192, 22.389], [8.835, 6.197, 20.683], [10.283, 5.374, 20.137], [7.395, 7.029, 23.662], [7.396, 8.699, 24.921], [7.396, 8.698, 26.657], [8.841, 7.864, 27.159], [7.396, 8.701, 22.402], [7.399, 8.7, 20.699], [8.84, 7.865, 20.158], [-0.023, -0.016, 17.182], [3.096, 1.076, 17.149], [0.57, 3.156, 17.261], [-1.782, 5.38, 17.266], [6.156, 2.214, 17.233], [3.709, 4.31, 17.166], [1.276, 6.41, 17.196], [-0.619, 1.787, 14.674], [2.476, 2.86, 14.674], [0.0, 5.004, 14.674], [-2.476, 7.149, 14.674], [5.572, 3.932, 14.674], [3.096, 6.077, 14.674], [4.953, 0.715, 14.674], [0.0, 0.0, 12.122], [3.096, 1.072, 12.122], [0.619, 3.217, 12.122], [-1.857, 5.362, 12.122], [6.191, 2.145, 12.122], [3.715, 4.29, 12.122], [1.238, 6.434, 12.122], [-0.619, 1.787, 9.565], [2.476, 2.86, 9.565], [0.0, 5.004, 9.565], [-2.476, 7.149, 9.565], [5.572, 3.932, 9.565], [3.096, 6.077, 9.565], [4.953, 0.715, 9.565], [0.0, 0.0, 7.0], [3.096, 1.072, 7.0], [0.619, 3.217, 7.0], [-1.857, 5.362, 7.0], [6.191, 2.145, 7.0], [3.715, 4.29, 7.0], [1.238, 6.434, 7.0]]}, "structure_after_dft": {"cell_A": [[8.668, 0.0, 0.0], [-4.334, 7.507, 0.0], [0.0, 0.0, 34.159]], "symbols": ["Mo", "N", "Si", "N", "N", "Si", "N", "Mo", "N", "Si", "N", "N", "Si", "N", "Mo", "N", "Si", "N", "N", "Si", "N", "Mo", "N", "Si", "N", "N", "Si", "N", "Mo", "N", "Si", "N", "N", "Si", "N", "Mo", "N", "Si", "N", "N", "Si", "N", "Mo", "N", "Si", "N", "N", "Si", "N", "Mo", "N", "Si", "N", "N", "Si", "N", "Mo", "N", "Si", "N", "N", "Si", "N", "Mg", "Mg", "Mg", "Mg", "Mg", "Mg", "Mg", "Mg", "Mg", "Mg", "Mg", "Mg", "Mg", "Mg", "Mg", "Mg", "Mg", "Mg", "Mg", "Mg", "Mg", "Mg", "Mg", "Mg", "Mg", "Mg", "Mg", "Mg", "Mg", "Mg", "Mg", "Mg", "Mg", "Mg", "Mg"], "positions_A": [[4.521, 2.038, 23.94], [4.521, 3.706, 25.184], [4.521, 3.706, 26.919], [5.966, 2.872, 27.415], [4.522, 3.706, 22.695], [4.522, 3.705, 20.961], [5.966, 2.87, 20.463], [3.077, 4.54, 23.939], [3.077, 6.209, 25.184], [3.077, 6.209, 26.919], [4.521, 5.375, 27.415], [3.076, 6.208, 22.695], [3.076, 6.208, 20.961], [4.52, 5.373, 20.465], [1.632, 7.042, 23.939], [1.632, 8.711, 25.184], [1.632, 8.711, 26.919], [3.077, 7.877, 27.415], [1.632, 8.71, 22.695], [1.632, 8.709, 20.962], [3.077, 7.876, 20.465], [7.41, 2.038, 23.939], [7.41, 3.706, 25.184], [7.41, 3.706, 26.918], [8.855, 2.872, 27.415], [7.41, 3.706, 22.693], [7.41, 3.706, 20.959], [8.856, 2.873, 20.462], [5.966, 4.54, 23.939], [5.966, 6.209, 25.184], [5.966, 6.209, 26.919], [7.41, 5.374, 27.415], [5.966, 6.208, 22.695], [5.965, 6.209, 20.961], [7.409, 5.374, 20.462], [4.521, 7.043, 23.939], [4.521, 8.711, 25.184], [4.521, 8.711, 26.919], [5.966, 7.877, 27.415], [4.521, 8.711, 22.695], [4.521, 8.711, 20.961], [5.966, 7.877, 20.466], [10.3, 2.038, 23.94], [10.3, 3.707, 25.184], [10.3, 3.706, 26.919], [11.744, 2.872, 27.415], [10.3, 3.706, 22.694], [10.3, 3.707, 20.961], [11.745, 2.872, 20.466], [8.855, 4.54, 23.939], [8.855, 6.209, 25.184], [8.855, 6.209, 26.919], [10.3, 5.375, 27.415], [8.854, 6.208, 22.694], [8.854, 6.208, 20.961], [10.299, 5.375, 20.464], [7.41, 7.043, 23.94], [7.41, 8.711, 25.184], [7.41, 8.711, 26.919], [8.855, 7.877, 27.415], [7.41, 8.711, 22.696], [7.41, 8.711, 20.963], [8.854, 7.876, 20.466], [-0.002, -0.0, 16.616], [3.096, 1.071, 16.611], [0.615, 3.212, 16.625], [-1.851, 5.362, 16.624], [6.189, 2.151, 16.622], [3.714, 4.292, 16.615], [1.242, 6.432, 16.617], [-0.619, 1.787, 14.043], [2.476, 2.86, 14.043], [0.0, 5.004, 14.043], [-2.476, 7.149, 14.043], [5.572, 3.932, 14.043], [3.096, 6.077, 14.043], [4.953, 0.715, 14.043], [0.0, 0.0, 11.494], [3.096, 1.072, 11.494], [0.619, 3.217, 11.494], [-1.857, 5.362, 11.494], [6.191, 2.145, 11.494], [3.715, 4.29, 11.494], [1.238, 6.434, 11.494], [-0.619, 1.787, 8.946], [2.476, 2.86, 8.946], [0.0, 5.004, 8.946], [-2.476, 7.149, 8.946], [5.572, 3.932, 8.946], [3.096, 6.077, 8.946], [4.953, 0.715, 8.946], [0.0, 0.0, 6.374], [3.096, 1.072, 6.374], [0.619, 3.217, 6.374], [-1.857, 5.362, 6.374], [6.191, 2.145, 6.374], [3.715, 4.29, 6.374], [1.238, 6.434, 6.374]]}}], "notes_on_the_results": {"notes": ["in the slab's own method the sheet's conduction edge lies at +0.08 eV from the Fermi level, so with 0.1 eV of smearing electrons enter that band and hold the Fermi level there; the electron barrier uses HSE06's edge with its spin–orbit shift, which lies at +0.07 eV from that one"]}, "run_times": ["starting structure from the learned potential PET-MAD, 2 runs (91 to 98 atoms): 71 to 81 s each on 16 vCPUs (AMD EPYC).", "r²SCAN+rVV10 relaxation in our DFT code (91 atoms): 1,399 s on 16 vCPUs (AMD EPYC).", "r²SCAN+rVV10 single point in our DFT code, 2 runs (91 to 98 atoms): 78 to 133 s each on 60 vCPUs (AMD EPYC).", "r²SCAN+rVV10 single points on the whole and its two parts in our DFT code (91 atoms): 260 s on 16 vCPUs (AMD EPYC).", "r²SCAN+rVV10 relaxation in our DFT code (98 atoms): 358 s on 60 vCPUs (AMD EPYC).", "r²SCAN+rVV10 single points on the whole and its two parts in our DFT code (98 atoms): 90 s on 60 vCPUs (AMD EPYC)."]}